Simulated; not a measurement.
{"formula": "CoFeP2O7", "space_group": "P1", "property": "phonon spectrum", "method": {"name": "harmonic phonons by finite displacements in r²SCAN+U", "program": "Our DFT code for the forces and phonopy 4.13 for the interpolation, with our own scripts for the force constants and sums", "known_error": "In our tests of r²SCAN, 11 of 136 crystals with a measured structure had an imaginary mode, and in 7 crystals whose lowest mode was at 20i to 73i cm⁻¹, VASP's lay within 9 cm⁻¹ of it."}, "notes": ["The LO–TO splitting is from Born charges and ε∞ found by perturbation theory in our DFT code with PBEsol+U, on the crystal as relaxed in PBEsol+U, with a U of 3.32 eV on Co and 3.5 eV on Fe, so the longitudinal modes and the highest frequency are less sure than the rest.", "The optical frequencies at Γ are without the shift of the longitudinal modes.", "The zone's boundary is listed only where a wave doubles the cell.", "The dispersion's lines are in the reciprocal axes of the conventional cell, and run from Γ up to the wave that doubles the primitive cell. A point with * is interpolated, which is least sure for the lowest branches, and can make a real mode imaginary. At ζ = 0 the longitudinal modes have their shift for that direction. On a superlattice under 10 Å across, a low mode with * can be off by half or more, as one was in our test of HfVGe. Here the interpolation may well make the lowest modes too soft.", "A negative frequency is an imaginary one.", "Wavevectors q are in the reciprocal axes of the conventional cell.", "The remaining notes are on the crystal's structure and ground state.", "In our tests on oxides, the gap in r²SCAN with a U missed measured ones by 0.5 eV on average, and was about as often too wide as too narrow.", "r²SCAN+U can choose the wrong magnetic order, or give one to a crystal that really has none."], "caution": "Some of these results are doubtful; see the notes after them.", "structure": {"cell": {"a": 4.496, "b": 5.243, "c": 5.432, "alpha": 103.83, "beta": 97.75, "gamma": 98.6}, "sites": [["Co", "1a", 0, 0, 0], ["Fe", "1a", 0.0317, 0.369, 0.6108], ["P", "1a", 0.4172, 0.8991, 0.5319], ["P", "1a", 0.6012, 0.4642, 0.1043], ["O", "1a", 0.2368, 0.0551, 0.3836], ["O", "1a", 0.224, 0.7646, 0.6942], ["O", "1a", 0.2988, 0.3052, 0.9403], ["O", "1a", 0.5021, 0.6556, 0.3393], ["O", "1a", 0.7235, 0.065, 0.6831], ["O", "1a", 0.7804, 0.6278, 0.9597], ["O", "1a", 0.7908, 0.2941, 0.2272]], "relaxed_in": "r²SCAN+U (U = 2.3 eV on Co and 2.5 eV on Fe)", "starting_structure": "a calculated one from the Open Quantum Materials Database"}, "values": {"has_imaginary_modes": true, "most_imaginary_frequency_cm-1": -21, "most_imaginary_at": "q = (1/3, 1/6, 1/3)", "highest_frequency_cm-1": 1220, "optical_frequencies_at_gamma_cm-1": [87, 131, 140, 169, 173, 195, 202, 216, 266, 287, 321, 349, 378, 398, 404, 422, 491, 514, 523, 525, 559, 572, 715, 934, 1030, 1062, 1066, 1091, 1105, 1118], "highest_longitudinal_frequency_at_gamma_cm-1": 1209, "frequencies_at_zone_boundary_cm-1": {"q = (1/2, 0, 1/2)": [-16, 106, 113, 128, 139, 159, 178, 186, 214, 221, 240, 269, 276, 298, 323, 346, 387, 413, 432, 441, 513, 551, 552, 566, 598, 707, 944, 1029, 1057, 1091, 1106, 1129, 1162], "q = (1/2, 1/2, 0)": [45, 91, 116, 127, 141, 161, 172, 187, 204, 230, 233, 243, 268, 315, 329, 368, 395, 402, 429, 438, 516, 552, 564, 571, 580, 707, 943, 1028, 1066, 1076, 1118, 1128, 1159], "q = (0, 1/2, 0)": [46, 95, 117, 126, 135, 155, 183, 192, 198, 233, 239, 250, 267, 300, 319, 358, 396, 423, 447, 456, 515, 516, 564, 584, 602, 707, 953, 1037, 1066, 1084, 1094, 1125, 1186], "q = (1/2, 1/2, 1/2)": [53, 98, 107, 122, 138, 139, 166, 173, 186, 193, 219, 271, 284, 331, 345, 370, 385, 410, 414, 448, 517, 526, 552, 555, 582, 725, 946, 1028, 1065, 1092, 1103, 1123, 1143], "q = (0, 0, 1/2)": [58, 92, 102, 124, 133, 152, 179, 189, 196, 216, 230, 237, 258, 317, 348, 363, 396, 419, 449, 464, 514, 518, 555, 580, 604, 710, 958, 1033, 1058, 1096, 1106, 1111, 1174], "q = (0, 1/2, 1/2)": [80, 110, 115, 130, 148, 167, 173, 178, 211, 221, 234, 257, 269, 284, 322, 385, 402, 422, 430, 465, 511, 514, 533, 546, 600, 728, 950, 1033, 1051, 1066, 1106, 1124, 1185], "q = (1/2, 0, 0)": [81, 115, 122, 130, 146, 148, 166, 212, 216, 228, 242, 253, 267, 273, 323, 378, 390, 408, 429, 465, 515, 523, 552, 562, 575, 718, 957, 1026, 1056, 1068, 1098, 1106, 1220]}, "dispersion_cm-1": {"(ζ, 0, 0)": {"ζ = 0": [0, 0, 0, 94, 131, 140, 170, 183, 199, 205, 216, 286, 298, 338, 357, 378, 398, 404, 422, 492, 523, 524, 527, 559, 572, 715, 937, 1030, 1066, 1089, 1104, 1107, 1209], "ζ = 1/4*": [65, 79, 85, 121, 134, 145, 160, 186, 207, 210, 232, 268, 280, 323, 342, 386, 391, 405, 418, 483, 518, 523, 540, 559, 574, 717, 946, 1028, 1060, 1079, 1103, 1105, 1215], "ζ = 1/2": [81, 115, 122, 130, 146, 148, 166, 212, 216, 228, 242, 253, 267, 273, 323, 378, 390, 408, 429, 465, 515, 523, 552, 562, 575, 718, 957, 1026, 1056, 1068, 1098, 1106, 1220]}, "(0, ζ, 0)": {"ζ = 0": [0, 0, 0, 87, 131, 141, 173, 182, 202, 204, 217, 268, 287, 332, 356, 379, 398, 404, 425, 492, 515, 525, 553, 571, 598, 715, 950, 1039, 1064, 1079, 1094, 1118, 1189], "ζ = 1/4*": [55, 59, 83, 123, 131, 141, 169, 181, 202, 213, 227, 259, 284, 316, 339, 378, 390, 409, 439, 476, 515, 520, 559, 577, 602, 711, 952, 1038, 1065, 1082, 1094, 1121, 1188], "ζ = 1/2": [46, 95, 117, 126, 135, 155, 183, 192, 198, 233, 239, 250, 267, 300, 319, 358, 396, 423, 447, 456, 515, 516, 564, 584, 602, 707, 953, 1037, 1066, 1084, 1094, 1125, 1186]}, "(0, 0, ζ)": {"ζ = 0": [0, 0, 0, 95, 131, 143, 170, 174, 195, 206, 220, 281, 288, 326, 349, 378, 399, 404, 429, 491, 515, 525, 549, 559, 612, 715, 954, 1031, 1064, 1091, 1100, 1110, 1172], "ζ = 1/4*": [51, 60, 86, 113, 134, 138, 162, 178, 198, 210, 226, 259, 281, 320, 349, 374, 393, 409, 440, 479, 515, 521, 552, 569, 610, 712, 956, 1032, 1061, 1093, 1102, 1111, 1173], "ζ = 1/2": [58, 92, 102, 124, 133, 152, 179, 189, 196, 216, 230, 237, 258, 317, 348, 363, 396, 419, 449, 464, 514, 518, 555, 580, 604, 710, 958, 1033, 1058, 1096, 1106, 1111, 1174]}}, "density_of_states": {"bin_width_cm-1": 100, "percent_of_modes": [6, 19, 14, 12, 9, 15, 0, 3, 0, 3, 10, 8, 0], "percent_imaginary": 0.1}, "mean_frequency_cm-1": null, "zero_point_energy_meV_per_atom": null, "vibrational_entropy_J_per_K_mol_atoms": null, "isochoric_heat_capacity_J_per_K_mol_atoms": null}, "ground_state": {"method": "r²SCAN+U", "program": "our DFT code", "energy_above_hull_meV_per_atom": 5, "magnetic_order": "antiferromagnetic"}, "notes_on_the_results": {"notes": ["The force constants are from frozen waves at 8 distinct wavevectors, on a superlattice that is at least 8 Å across. One more wave was calculated, where the interpolation was imaginary.", "There are imaginary modes at 2 of the 9 wavevectors that were calculated. The lowest calculated mode is 21i cm⁻¹ at q = (1/3, 1/6, 1/3). It has 73% of its kinetic energy on O and 13% on P. O moves furthest. So the crystal would probably distort at 0 K, unless zero-point motion prevents it. Heat can make such a structure stable, which harmonic phonons can't show.", "The sums over the modes don't count as values, since they need every mode to be real. With every imaginary mode, which is 0.1% of all, taken as a real one of the same size, the sums over the zone give a mean frequency of 482 cm⁻¹, a zero-point energy of 89.6 meV per atom, and at 298 K an entropy of 17.2 and a heat capacity of 16.5 J/(K·mol of atoms). The lowest gap in the spectrum runs from 494 to 506 cm⁻¹.", "The forces are those of its calculated antiferromagnetic order at 0 K."]}, "run_times": {"this_property": ["Our DFT code, r²SCAN+U single point, 332 runs (spin-polarised): from 12 s (22 atoms, 72 k-points) to 3.3 min (66 atoms, 30 k-points) on 16 vCPUs, summing to 4.9 h.", "Our DFT code, PBEsol+U single point, 4 runs (22 atoms, spin-polarised): from 14 s (24 k-points, light settings) to 39 s (40 k-points) on 4 vCPUs, summing to 1.8 min.", "Our DFT code, PBEsol+U single point (22 atoms, 180 k-points, spin-polarised): 20 s on 16 vCPUs (AMD EPYC).", "Our DFT code, PBEsol+U search for the lowest filling of the orbitals, 2 runs (22 atoms, 18 k-points, spin-polarised, light settings): 45 s to 4.0 min each on 4 vCPUs.", "Our DFT code, PBEsol+U relaxation (22 atoms, 40 k-points, spin-polarised, 7 steps): 34 s on 16 vCPUs (AMD EPYC).", "Our DFT code, PBEsol+U single point with band energies, 2 runs (22 atoms, 180 k-points, spin-polarised): 56 s (bands at 75 k-points) and 59 s (bands at 147 k-points) on 16 vCPUs (AMD EPYC).", "Our DFT code, PBEsol+U DFPT permittivity and Born charges with their ground state (22 atoms, 80 k-points, 320-point k-mesh for the field's response in a reduced basis, spin-polarised): 8.1 min on 32 vCPUs (AMD EPYC).", "phonopy, phonon spectrum and thermal properties from given force constants (11 atoms): 7 s on 4 vCPUs (AMD EPYC).", "phonopy, phonon density of states from given force constants (11 atoms): 4 s on 4 vCPUs (AMD EPYC).", "phonopy, phonon dispersion from given force constants (11 atoms): 2 s on 4 vCPUs (AMD EPYC).", "Together these used 83 vCPU-hours."]}}